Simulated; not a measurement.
{"formula": "CoInGa2O6", "space_group": "C2/c", "property": "magnetic ordering temperature, exchange couplings and magnons", "method": {"name": "r²SCAN+U (U = 2.3 eV on Co) fit to collinear orders' energies, with a classical Monte Carlo", "program": "The DFT code and UppASD 6.0.2", "known_error": "On oxides and fluorides with a U it was mostly too low, and came within a quarter of the measured ordering temperature for 7 of 9 in our first test but only 1 of 11 in a second, where it gave 0.1 to 2 times the measured one, and it was far too high for a ferromagnetic iodide."}, "notes": ["These values belong to the calculated collinear order, which may well not be the real one, and another order would have others.", "The couplings are from the energies of collinear orders, with the relaxed crystal held. 16 runs were made, in cells of up to 40 atoms. The k-meshes have 24 to 48 points.", "The model leaves out anisotropy, which can hold a collinear order against a small gain.", "The Curie–Weiss temperature is much rougher than an ordering temperature, and can have the wrong sign where couplings compete.", "A coupling's neighbours are the number of such pairs that an atom of its first site has, on average.", "With the same couplings, quantum spins S would have mean-field and Curie–Weiss temperatures (S + 1)/S times as large as these classical ones.", "With a U the couplings and magnons may still be too strong. Classical spins order too low, which can hide that in the temperature.", "The remaining notes are on the crystal's structure and ground state.", "In our tests on oxides, the gap in r²SCAN with a U missed measured ones by 0.5 eV on average, and was about as often too wide as too narrow.", "r²SCAN+U can choose the wrong magnetic order, or give one to a crystal that really has none."], "caution": "Some of these results are doubtful; see the notes after them.", "values": {"neel_temperature_K": null, "mean_field_temperature_K": null, "curie_weiss_temperature_K": -20, "model_keeps_the_order": false, "magnon_bandwidth_meV": null, "mean_spins_with_what_they_induce_μB": {"Co": 4.0}, "chief_couplings": [{"pair": "Co–Co", "distance_Å": 4.87, "neighbours": 2, "spins": "half opposed", "J_meV": -0.46}, {"pair": "Co–Co", "distance_Å": 5.1, "neighbours": 2, "spins": "parallel", "J_meV": 0.5}, {"pair": "Co–Co", "distance_Å": 5.29, "neighbours": 2, "spins": "opposed", "J_meV": -0.49}, {"pair": "Co–Co", "distance_Å": 5.75, "neighbours": 2, "spins": "half opposed", "J_meV": -0.29}, {"pair": "Co–Co", "distance_Å": 5.91, "neighbours": 2, "spins": "opposed", "J_meV": -1.34}, {"pair": "Co–Co", "distance_Å": 6.66, "neighbours": 4, "spins": "half opposed", "J_meV": -0.21}, {"pair": "Co–Co", "distance_Å": 7.96, "neighbours": 4, "spins": "half opposed", "J_meV": -0.03}]}, "structure": {"cell": {"a": 9.642, "b": 9.2, "c": 5.286, "beta": 100.14}, "sites": [["Co", "4e", 0, 0.2225, 0.25], ["In", "4e", 0, 0.5932, 0.25], ["Ga", "8f", 0.1867, 0.0895, 0.7958], ["O", "8f", 0.1072, 0.2377, 0.5863], ["O", "8f", 0.1171, 0.4059, 0.1358], ["O", "8f", 0.1358, 0.0814, 0.1183]], "relaxed_in": "r²SCAN+U (U = 2.3 eV on Co)", "starting_structure": "a calculated one from the Alexandria database"}, "ground_state": {"method": "r²SCAN+U", "program": "dft", "energy_above_hull_meV_per_atom": 75, "magnetic_order": "antiferromagnetic", "kind_of_order_is_decided_in_this_method": false}, "notes_on_the_results": {"notes": ["They are fitted to E = −Σ J e·e over pairs of unit vectors, so a positive J favours parallel spins. There are 7 couplings, out to 8.0 Å, which take in those of longer bonds. The fit misses the energies by 0.02 meV per spin, where those energies span 4.9 meV per spin.", "All of one atom's couplings add up to: Co +4.66 meV. In such a sum each counts as positive where it favours this order. In the model, parallel spins lie 4.9 meV per spin above this order, with the structure held.", "Cooled in UppASD, the model ends in a spiral or canted state, 0.10 meV per spin below this order. That gain is 4.3% of the cooled state's energy. In that state the Co–Co pairs at 4.87 Å that are parallel in this order have a mean cosine of −0.18, and the Co–Co pairs at 6.66 Å that are parallel in this order have a mean cosine of −0.14.", "In a classical Monte Carlo (UppASD) the cooled state orders at 10 K, against 19 K in mean field. Since that state isn't the collinear order that was calculated, neither of its temperatures is given as a value."]}, "run_times": {"this_property": ["r²SCAN+U single point, 14 runs (40 atoms, 24 k-points, spin-polarised): 9 to 28 s each on 16 vCPUs (AMD EPYC), summing to 3.9 min.", "r²SCAN+U single point, 2 runs (20 atoms, 48 k-points, spin-polarised): 25 to 34 s each on 4 vCPUs (AMD EPYC).", "UppASD, classical Heisenberg Monte Carlo temperature scan with the model's ground state (4 spins and 36 couplings per cell, supercells of some thousands of spins): 52 s on 16 vCPUs (AMD EPYC).", "Together these used 80 vCPU-minutes."]}}